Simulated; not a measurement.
{"formula": "C12H14N2O2S", "space_group": "P2_1", "property": "electric field gradients and quadrupole couplings", "method": {"name": "r²SCAN+rVV10", "program": "dft", "known_error": "In our tests on 74 crystals, 83 quadrupole couplings of various elements lay typically 10% from the measured ones, and within 25% four times in five, though small ones can be far off."}, "notes": ["The gradients are for atoms at rest. Vzz is the tensor's principal value of largest size. A coupling is the size of eQVzz/h, for the isotope's tabulated quadrupole moment Q (Stone, IAEA, INDC(NDS)-0833, 2021). A site's number counts its element's sites in the structure's order.", "Our tests had no ²H, and no ¹⁴N in a molecule. Where water or a CH₃, NH₃ or NH₄ group turns, a measured coupling is an average, and can be far smaller.", "The remaining notes are on the crystal's structure and ground state.", "In a crystal of molecules, the gap in r²SCAN+rVV10 was typically 35 to 45% narrower than by G₀W₀ in our tests."], "caution": "Some of these results are doubtful; see the notes after them.", "structure": {"cell": {"a": 6.531, "b": 4.697, "c": 17.979, "beta": 91.39}, "sites": [["C", "2a", 0.0344, 0.0068, 0.4021], ["C", "2a", 0.0601, 0.795, 0.349], ["C", "2a", 0.0842, 0.6528, 0.1295], ["C", "2a", 0.1527, 0.5, 0.0601], ["C", "2a", 0.2012, 0.0985, 0.4452], ["C", "2a", 0.2526, 0.6765, 0.338], ["C", "2a", 0.2791, 0.4425, 0.282], ["C", "2a", 0.2912, 0.7457, 0.1647], ["C", "2a", 0.3941, 0.9814, 0.4343], ["C", "2a", 0.4199, 0.7721, 0.3808], ["C", "2a", 0.4475, 0.9189, 0.8117], ["C", "2a", 0.4374, 0.7451, 0.0977], ["H", "2a", -0.0003, 0.5128, 0.1666], ["H", "2a", 0.0363, 0.4887, 0.0159], ["H", "2a", 0.0702, 0.2184, 0.6841], ["H", "2a", 0.1052, 0.4718, 0.8499], ["H", "2a", 0.1152, 0.6026, 0.5909], ["H", "2a", 0.1289, 0.3538, 0.2666], ["H", "2a", 0.1808, 0.2632, 0.4866], ["H", "2a", 0.2066, 0.2846, 0.0733], ["H", "2a", 0.2785, 0.9515, 0.1925], ["H", "2a", 0.2893, -0.013, 0.9087], ["H", "2a", 0.3731, 0.2716, 0.3057], ["H", "2a", 0.4301, 0.1795, 0.6278], ["H", "2a", 0.524, 0.0548, 0.4678], ["H", "2a", 0.4838, 0.4435, 0.9146], ["O", "2a", 0.0341, 0.3918, 0.8926], ["O", "2a", 0.3179, 0.6727, 0.034], ["N", "2a", 0.3805, 0.5348, 0.2151], ["N", "2a", 0.4175, 0.0246, 0.8803], ["S", "2a", 0.2953, 0.6837, 0.7658]], "relaxed_in": "r²SCAN+rVV10", "starting_structure": "a measured one from the Crystallography Open Database"}, "values": {"sites": {"C1": {"Vzz_1e21_V_per_m2": 2.95, "asymmetry": 0.16}, "C2": {"Vzz_1e21_V_per_m2": 2.9, "asymmetry": 0.18}, "C3": {"Vzz_1e21_V_per_m2": 3.17, "asymmetry": 0.46}, "C4": {"Vzz_1e21_V_per_m2": 4.14, "asymmetry": 0.23}, "C5": {"Vzz_1e21_V_per_m2": 3.02, "asymmetry": 0.11}, "C6": {"Vzz_1e21_V_per_m2": 2.59, "asymmetry": 0.46}, "C7": {"Vzz_1e21_V_per_m2": 3.41, "asymmetry": 0.45}, "C8": {"Vzz_1e21_V_per_m2": 2.59, "asymmetry": 0.31}, "C9": {"Vzz_1e21_V_per_m2": 2.97, "asymmetry": 0.12}, "C10": {"Vzz_1e21_V_per_m2": 2.88, "asymmetry": 0.18}, "C11": {"Vzz_1e21_V_per_m2": 2.59, "asymmetry": 0.56}, "C12": {"Vzz_1e21_V_per_m2": -3.37, "asymmetry": 0.63}, "H1": {"Vzz_1e21_V_per_m2": 2.53, "asymmetry": 0.07, "isotope": "2H", "quadrupole_coupling_size_MHz": 0.175, "highest_NQR_line_MHz": 0.134}, "H2": {"Vzz_1e21_V_per_m2": 2.7, "asymmetry": 0.06, "isotope": "2H", "quadrupole_coupling_size_MHz": 0.187, "highest_NQR_line_MHz": 0.143}, "H3": {"Vzz_1e21_V_per_m2": 2.81, "asymmetry": 0.07, "isotope": "2H", "quadrupole_coupling_size_MHz": 0.194, "highest_NQR_line_MHz": 0.149}, "H4": {"Vzz_1e21_V_per_m2": 3.41, "asymmetry": 0.16, "isotope": "2H", "quadrupole_coupling_size_MHz": 0.236, "highest_NQR_line_MHz": 0.186}, "H5": {"Vzz_1e21_V_per_m2": 2.87, "asymmetry": 0.05, "isotope": "2H", "quadrupole_coupling_size_MHz": 0.198, "highest_NQR_line_MHz": 0.151}, "H6": {"Vzz_1e21_V_per_m2": 2.6, "asymmetry": 0.06, "isotope": "2H", "quadrupole_coupling_size_MHz": 0.18, "highest_NQR_line_MHz": 0.138}, "H7": {"Vzz_1e21_V_per_m2": 2.89, "asymmetry": 0.06, "isotope": "2H", "quadrupole_coupling_size_MHz": 0.2, "highest_NQR_line_MHz": 0.153}, "H8": {"Vzz_1e21_V_per_m2": 2.65, "asymmetry": 0.04, "isotope": "2H", "quadrupole_coupling_size_MHz": 0.183, "highest_NQR_line_MHz": 0.139}, "H9": {"Vzz_1e21_V_per_m2": 2.71, "asymmetry": 0.04, "isotope": "2H", "quadrupole_coupling_size_MHz": 0.188, "highest_NQR_line_MHz": 0.143}, "H10": {"Vzz_1e21_V_per_m2": 3.74, "asymmetry": 0.18, "isotope": "2H", "quadrupole_coupling_size_MHz": 0.258, "highest_NQR_line_MHz": 0.205}, "H11": {"Vzz_1e21_V_per_m2": 2.6, "asymmetry": 0.05, "isotope": "2H", "quadrupole_coupling_size_MHz": 0.18, "highest_NQR_line_MHz": 0.137}, "H12": {"Vzz_1e21_V_per_m2": 2.85, "asymmetry": 0.07, "isotope": "2H", "quadrupole_coupling_size_MHz": 0.197, "highest_NQR_line_MHz": 0.151}, "H13": {"Vzz_1e21_V_per_m2": 2.86, "asymmetry": 0.06, "isotope": "2H", "quadrupole_coupling_size_MHz": 0.198, "highest_NQR_line_MHz": 0.151}, "H14": {"Vzz_1e21_V_per_m2": 2.63, "asymmetry": 0.04, "isotope": "2H", "quadrupole_coupling_size_MHz": 0.182, "highest_NQR_line_MHz": 0.138}, "O1": {"Vzz_1e21_V_per_m2": -16.4, "asymmetry": 1.0, "isotope": "17O", "quadrupole_coupling_size_MHz": 10.2, "highest_NQR_line_MHz": 2.69}, "O2": {"Vzz_1e21_V_per_m2": -18.1, "asymmetry": 0.93, "isotope": "17O", "quadrupole_coupling_size_MHz": 11.2, "highest_NQR_line_MHz": 2.99}, "N1": {"Vzz_1e21_V_per_m2": -9.34, "asymmetry": 0.07, "Vzz_axis": "at 88° to its shortest bond (to C)", "isotope": "14N", "quadrupole_coupling_size_MHz": 4.62, "highest_NQR_line_MHz": 3.54}, "N2": {"Vzz_1e21_V_per_m2": -8.9, "asymmetry": 0.15, "Vzz_axis": "at 85° to the line to its nearest atom, an H", "isotope": "14N", "quadrupole_coupling_size_MHz": 4.4, "highest_NQR_line_MHz": 3.47}, "S": {"Vzz_1e21_V_per_m2": 21.7, "asymmetry": 0.47, "isotope": "33S", "quadrupole_coupling_size_MHz": 36.4, "highest_NQR_line_MHz": 18.9}}}, "ground_state": {"method": "r²SCAN+rVV10", "program": "dft", "energy_above_hull_meV_per_atom": 193, "magnetic_order": "none"}, "notes_on_the_results": {"notes": ["By Löwdin's projections, N1's p orbital along the axis of Vzz holds 1.59 electrons, and the two across it 1.17 each on average; N2's p orbital along the axis of Vzz holds 1.63 electrons, and the two across it 1.22 each on average. These counts move charge from anions to cations, so they compare only between sites with like neighbours, and to about 0.03 electron. In our tests such counts followed large changes of a gradient, but not always those of about 10%.", "Where the asymmetry is near 1, Vzz's sign and axis say little."]}, "run_times": {"this_property": ["r²SCAN+rVV10 single point with electric field gradients (62 atoms, 80 k-points): 33 s on 16 vCPUs (Intel Xeon).", "r²SCAN+rVV10 single point (62 atoms, 80 k-points): 34 s on 16 vCPUs (Intel Xeon).", "Together these used 18 vCPU-minutes."]}}